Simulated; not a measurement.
{"material": "amorphous SiO₂/largely crystalline HfO₂ with an oxide layer of 75% Al and 25% B", "family": "dipole layers between amorphous silica and largely crystalline hafnia", "design": {"dopant": "Al", "codopant": "B", "share": 25}, "added_cations_1e14_per_cm2": {"Al": 5.44, "B": 1.81}, "method": "Learned potentials made this structure. NEP89 quenched the two films, and PET-MAD relaxed them, and then, with every mass set to 25 u, melted the middle of the stack at 5000 K, held it at 3200 K for 4.5 ps, cooled it to 1400 K in 9 ps and then to 100 K, and relaxed it. r²SCAN at 500 eV (PAW, Γ point, dipole correction) then relaxed it for up to 12 steps, towards 0.12 eV/Å. Atoms tagged 0 stayed where the potentials put them, and those tagged 2 moved as one body. The undoped stacks' and crystalline oxides' values were calculated beforehand in the DFT code, with the same PAW files. A threshold shift is the vacuum step of a blank, which is the same stack with a layer of HfO₂, less this stack's.", "check_against_measurements": "This method missed its check: for six elements, differences between mean shifts were 0.32 V off, where 0.25 was allowed and predicting no change gives 0.44. That supports a large change's direction, and not its size. The other quantities are unchecked. Measured with Al alone, in other stacks: +40 mV for each 10¹⁴/cm² (Suarez-Segovia et al., IEEE Electron Device Letters), and +0.12 V for 0.56 nm of its oxide (Zheng et al., IEEE Transactions on Electron Devices, 2022). No measured shift was compared for B.", "limits": "There is no silicon channel, gate metal or fixed charge, and the layer was put at the interface by hand. The potentials have no explicit long-range electrostatics. PET-MAD's energies favour large dipoles more than r²SCAN's do, so it probably exaggerates differences between layers. The slab's free faces can set its gap. The melt's height is fixed by an assumed volume for each oxide, which the added thickness mostly repeats.", "note": "This is one small glass. Its step scatters from glass to glass by 0.6 to 1.2 V, depending on the layer, so only the mean of many is a prediction. A state's shares are as the DFT code divides it among the atoms, and another division would give other shares.", "zero_of_the_shifts": "The blank only adds HfO₂ to HfO₂, which should shift nothing, yet its vacuum step lies 0.26 ± 0.05 V from that of the stack with no layer, for an unknown cause. So the zero of these shifts is unsure by about that much, and those from the blank were mostly more negative than the measured ones.", "threshold_shift_of_all_cells_V": {"mean": 0.13, "standard_error": 0.077, "cells": 128, "mean_from_the_stack_with_no_layer": 0.394}, "r2SCAN": {"vacuum_step_hafnia_less_silica_eV": -2.106, "slab_gap_eV": 3.672, "highest_filled_state_shares": {"O": 0.96, "Si": 0.03, "Hf": 0.0, "Al": 0.01, "B": 0.0}, "lowest_empty_state_shares": {"O": 0.39, "Si": 0.0, "Hf": 0.6, "Al": 0.0, "B": 0.01}, "threshold_shift_V": 0.817, "largest_force_left_eV_per_angstrom": 0.118, "dopants": {"Al": {"effective_coordination_number": 3.95, "oxygen_bond_angstrom": 1.781, "share_of_its_oxygens_on_Si": 0.35, "share_of_its_oxygens_on_Hf": 0.8}, "B": {"effective_coordination_number": 3.43, "oxygen_bond_angstrom": 1.424, "share_of_its_oxygens_on_Si": 0.29, "share_of_its_oxygens_on_Hf": 0.71}}, "Si_O_Si_bridges": 43, "oxygens_on_one_Si": 10, "O_O_bonds": 0}, "structure_from_the_learned_potentials": {"cell_angstrom": [10.5, 10.5, 28.0], "elements": "O O O Si O Si Si Si Si O O O Si O O Si O O Si O Si O O Si O Si O Si O Si O O O O O Si O O Si O Si O O O O O O Si O O O O O O O Si O Si Si Si Si O Si O O O O O Si O O O O Hf O Hf Hf O O O O O O O O O Hf Hf O O O Hf O Hf O O O O Hf O Hf O O O Hf O Hf Hf O O O O Hf Hf Hf O Hf Hf O Hf O O O Hf Hf Hf O O O Hf O Hf O O O O O O O O Hf O O O O O O O O Al O Al O Al O B O O B Al O Al O Al", "tags": "10100111100101111100001100001000111111010101001000010001111010110101010022122122122221112121112222212211211121221221111211112212122111212111122211111111111111111111", "positions_angstrom": [[3.136, 5.48, 9.85], [8.64, 5.703, 7.311], [2.442, 9.843, 8.86], [5.654, 4.928, 6.501], [6.681, 10.021, 8.61], [5.977, 0.941, 8.879], [0.541, 5.667, 11.549], [3.07, 6.58, 11.128], [1.763, 4.933, 9.063], [6.353, 4.644, 7.948], [8.553, 8.902, 7.193], [0.652, 2.424, 12.173], [1.719, 0.686, 8.292], [7.581, 0.696, 12.039], [6.092, 6.055, 10.587], [7.414, 9.596, 12.391], [4.636, 0.661, 9.746], [0.617, 10.31, 11.47], [2.967, 1.622, 5.723], [2.766, 3.223, 5.412], [8.082, 9.222, 8.69], [2.188, 3.916, 7.781], [7.408, 7.759, 9.15], [1.224, 1.269, 11.2], [8.873, 7.211, 5.164], [7.969, 4.474, 8.158], [9.904, 9.843, 5.152], [2.728, 4.519, 6.365], [8.035, 5.926, 12.185], [0.227, 0.651, 5.693], [0.451, 7.987, 6.533], [4.494, 1.259, 5.229], [7.108, 3.573, 11.774], [9.248, 9.55, 9.712], [8.229, 4.65, 9.736], [3.126, 8.397, 9.048], [1.207, 1.559, 9.561], [6.526, 8.734, 11.338], [8.563, 2.838, 5.77], [2.799, 1.399, 11.55], [8.208, 5.837, 5.74], [6.916, 1.897, 9.802], [2.876, 1.287, 7.317], [5.28, 1.832, 11.954], [8.455, 3.114, 7.384], [5.592, 3.574, 5.636], [10.35, 7.149, 11.467], [9.53, 8.482, 5.979], [0.432, 0.506, 7.308], [6.58, 5.996, 5.693], [1.726, 0.815, 5.031], [2.045, 5.858, 12.134], [4.114, 5.325, 6.627], [0.811, 6.047, 8.32], [7.326, 1.817, 5.354], [6.143, 7.657, 10.146], [4.266, 9.858, 12.069], [4.226, 0.777, 11.328], [3.765, 8.663, 13.038], [1.43, 6.865, 7.068], [6.793, 2.017, 11.423], [1.761, 5.754, 5.916], [7.33, 5.051, 11.051], [0.713, 4.629, 10.294], [8.563, 4.352, 5.084], [4.706, 8.098, 9.432], [5.712, 1.647, 7.468], [2.342, 7.83, 10.361], [5.797, 2.002, 5.897], [8.872, 8.828, 12.477], [2.737, 7.598, 7.698], [9.898, 2.016, 5.389], [8.193, 3.018, 21.156], [9.667, 10.017, 22.54], [0.446, 9.821, 14.487], [9.669, 3.018, 22.541], [1.83, 8.267, 21.437], [0.554, 7.425, 14.31], [0.463, 4.766, 22.908], [2.943, 6.517, 21.153], [4.447, 1.357, 19.202], [5.664, 6.519, 20.959], [8.522, 1.269, 22.969], [3.271, 4.768, 22.967], [8.191, 6.521, 21.157], [1.66, 6.09, 16.752], [0.532, 3.254, 18.72], [9.07, 6.866, 13.526], [0.462, 8.268, 22.911], [4.753, 8.46, 18.967], [5.663, 10.018, 20.96], [8.42, 8.839, 17.14], [1.78, 4.853, 19.356], [3.973, 6.82, 19.31], [0.416, 3.017, 20.953], [5.711, 1.267, 22.916], [2.945, 3.018, 21.152], [8.522, 8.27, 22.969], [4.417, 3.016, 22.543], [1.621, 1.552, 19.184], [7.08, 1.269, 21.444], [3.27, 1.268, 22.966], [4.167, 5.663, 17.804], [7.417, 8.316, 19.012], [7.082, 4.768, 21.443], [7.018, 2.61, 17.177], [8.042, 6.238, 18.714], [5.566, 10.216, 18.819], [0.414, 10.016, 20.954], [9.724, 5.065, 18.815], [0.414, 6.518, 20.954], [8.523, 4.77, 22.968], [0.766, 6.479, 18.586], [7.078, 8.269, 21.446], [1.832, 4.766, 21.437], [6.586, 8.933, 16.14], [0.045, 0.847, 15.67], [5.953, 2.848, 15.587], [6.855, 4.691, 19.341], [4.414, 10.017, 22.544], [2.143, 7.774, 19.245], [1.808, 4.466, 14.673], [7.256, 6.194, 16.984], [3.235, 4.632, 16.406], [1.831, 1.268, 21.437], [9.667, 6.518, 22.54], [1.817, 0.742, 16.348], [5.711, 4.767, 22.913], [7.529, 4.099, 15.084], [4.414, 6.516, 22.543], [5.666, 3.017, 20.959], [3.025, 1.484, 17.698], [5.557, 1.138, 14.848], [6.985, 7.022, 14.374], [3.269, 8.268, 22.965], [9.68, 7.508, 17.952], [0.462, 1.268, 22.908], [2.055, 3.291, 17.324], [4.572, 0.014, 17.059], [6.971, 1.181, 19.328], [5.948, 2.855, 18.798], [2.942, 10.018, 21.153], [8.191, 10.019, 21.156], [5.71, 8.268, 22.918], [2.154, 8.738, 13.215], [9.683, 5.461, 15.304], [10.082, 2.632, 14.653], [9.301, 0.028, 16.957], [4.477, 2.965, 17.102], [6.633, 5.658, 15.431], [10.316, 4.99, 12.843], [0.864, 5.908, 15.179], [8.666, 8.299, 15.191], [9.187, 3.791, 15.738], [5.04, 4.777, 15.324], [7.24, 8.401, 14.871], [4.127, 7.269, 12.183], [4.34, 8.832, 14.516], [1.082, 8.722, 14.031], [10.096, 8.962, 11.126], [9.864, 2.915, 17.151], [0.62, 3.518, 13.502], [6.867, 9.423, 13.908], [5.262, 10.002, 15.425]]}, "structure_after_r2SCAN": {"cell_angstrom": [10.5, 10.5, 28.0], "elements": "O O O Si O Si Si Si Si O O O Si O O Si O O Si O Si O O Si O Si O Si O Si O O O O O Si O O Si O Si O O O O O O Si O O O O O O O Si O Si Si Si Si O Si O O O O O Si O O O O Hf O Hf Hf O O O O O O O O O Hf Hf O O O Hf O Hf O O O O Hf O Hf O O O Hf O Hf Hf O O O O Hf Hf Hf O Hf Hf O Hf O O O Hf Hf Hf O O O Hf O Hf O O O O O O O O Hf O O O O O O O O Al O Al O Al O B O O B Al O Al O Al", "tags": "10100111100101111100001100001000111111010101001000010001111010110101010022122122122221112121112222212211211121221221111211112212122111212111122211111111111111111111", "positions_angstrom": [[3.096, 5.419, 9.852], [8.64, 5.703, 7.311], [2.421, 9.839, 8.871], [5.654, 4.928, 6.501], [6.681, 10.021, 8.61], [5.943, 0.92, 8.871], [0.438, 5.618, 11.482], [2.984, 6.516, 11.098], [1.73, 4.903, 9.044], [6.353, 4.644, 7.948], [8.553, 8.902, 7.193], [0.523, 2.34, 12.063], [1.719, 0.686, 8.292], [7.511, 0.647, 12.068], [6.032, 6.026, 10.514], [7.33, 9.537, 12.379], [4.602, 0.612, 9.739], [0.602, 10.216, 11.432], [2.967, 1.622, 5.723], [2.766, 3.223, 5.412], [8.082, 9.222, 8.69], [2.188, 3.916, 7.781], [7.405, 7.756, 9.153], [1.17, 1.186, 11.16], [8.873, 7.211, 5.164], [7.969, 4.474, 8.158], [9.904, 9.843, 5.152], [2.728, 4.519, 6.365], [7.9, 5.866, 12.167], [0.227, 0.651, 5.693], [0.451, 7.987, 6.533], [4.494, 1.259, 5.229], [6.986, 3.536, 11.748], [9.225, 9.554, 9.722], [8.205, 4.617, 9.744], [3.108, 8.393, 9.045], [1.185, 1.543, 9.548], [6.436, 8.707, 11.317], [8.563, 2.838, 5.77], [2.734, 1.347, 11.558], [8.208, 5.837, 5.74], [6.872, 1.859, 9.815], [2.876, 1.287, 7.317], [5.212, 1.744, 11.955], [8.455, 3.114, 7.384], [5.592, 3.574, 5.636], [10.243, 7.092, 11.388], [9.53, 8.482, 5.979], [0.432, 0.506, 7.308], [6.58, 5.996, 5.693], [1.726, 0.815, 5.031], [1.927, 5.832, 12.097], [4.114, 5.325, 6.627], [0.811, 6.047, 8.32], [7.326, 1.817, 5.354], [6.11, 7.634, 10.103], [4.143, 9.775, 12.04], [4.151, 0.705, 11.31], [3.638, 8.558, 12.977], [1.43, 6.865, 7.068], [6.72, 1.963, 11.424], [1.761, 5.754, 5.916], [7.234, 4.999, 11.008], [0.653, 4.577, 10.242], [8.563, 4.352, 5.084], [4.687, 8.102, 9.404], [5.712, 1.647, 7.468], [2.31, 7.793, 10.336], [5.797, 2.002, 5.897], [8.779, 8.757, 12.447], [2.737, 7.598, 7.698], [9.898, 2.016, 5.389], [7.945, 2.751, 20.959], [9.419, 9.75, 22.343], [0.222, 9.678, 14.354], [9.421, 2.75, 22.343], [1.582, 8.0, 21.24], [0.427, 7.294, 14.246], [0.215, 4.498, 22.711], [2.695, 6.25, 20.956], [4.215, 1.111, 19.029], [5.416, 6.252, 20.762], [8.274, 1.001, 22.772], [3.022, 4.5, 22.77], [7.943, 6.253, 20.96], [1.483, 5.882, 16.618], [0.296, 2.988, 18.528], [8.928, 6.793, 13.491], [0.214, 8.0, 22.714], [4.499, 8.202, 18.7], [5.414, 9.75, 20.762], [8.269, 8.714, 17.116], [1.516, 4.584, 19.179], [3.744, 6.577, 19.134], [0.168, 2.749, 20.755], [5.463, 0.999, 22.719], [2.697, 2.75, 20.955], [8.274, 8.002, 22.772], [4.168, 2.749, 22.346], [1.384, 1.288, 18.992], [6.832, 1.001, 21.247], [3.021, 1.001, 22.769], [3.957, 5.331, 17.72], [7.176, 8.065, 18.908], [6.833, 4.501, 21.246], [6.809, 2.403, 16.983], [7.806, 5.984, 18.531], [5.32, 9.959, 18.621], [0.166, 9.749, 20.756], [9.486, 4.806, 18.602], [0.166, 6.25, 20.757], [8.275, 4.502, 22.771], [0.53, 6.225, 18.416], [6.83, 8.001, 21.249], [1.584, 4.498, 21.24], [6.432, 8.83, 16.121], [-0.188, 0.719, 15.527], [5.744, 2.674, 15.402], [6.631, 4.419, 19.16], [4.166, 9.749, 22.346], [1.898, 7.52, 19.082], [1.614, 4.279, 14.547], [6.982, 5.95, 16.836], [3.029, 4.405, 16.245], [1.583, 1.0, 21.24], [9.419, 6.25, 22.343], [1.6, 0.592, 16.125], [5.463, 4.499, 22.716], [7.321, 3.944, 14.915], [4.166, 6.248, 22.346], [5.418, 2.749, 20.762], [2.802, 1.258, 17.514], [5.366, 0.962, 14.688], [6.812, 6.919, 14.319], [3.021, 8.0, 22.768], [9.446, 7.282, 17.845], [0.214, 1.001, 22.711], [1.841, 3.071, 17.171], [4.328, -0.179, 16.882], [6.742, 0.914, 19.114], [5.721, 2.603, 18.592], [2.694, 9.75, 20.956], [7.943, 9.751, 20.959], [5.462, 8.0, 22.721], [2.033, 8.638, 13.188], [9.508, 5.31, 15.2], [9.849, 2.495, 14.462], [9.204, -0.138, 16.917], [4.262, 2.729, 16.897], [6.401, 5.486, 15.253], [10.194, 4.923, 12.754], [0.696, 5.74, 15.043], [8.513, 8.151, 15.182], [8.97, 3.635, 15.561], [4.817, 4.603, 15.153], [7.095, 8.269, 14.844], [4.048, 7.175, 12.148], [4.23, 8.643, 14.45], [0.932, 8.6, 13.963], [10.032, 8.899, 11.114], [9.645, 2.68, 16.933], [0.432, 3.404, 13.38], [6.766, 9.319, 13.89], [5.121, 9.85, 15.31]]}, "run_times": ["melt and quench of 2 cells with the learned potential PET-MAD, 64 runs (164 atoms): 2,180 to 7,327 s each on 4 vCPUs (AMD EPYC, Intel Xeon).", "r²SCAN relaxation, 128 runs (164 atoms): 112 to 1,046 s each on 16 vCPUs (AMD EPYC, Intel Xeon).", "HSE06 single point, 4 runs (164 atoms): 366 to 703 s each on 16 vCPUs (AMD EPYC)."]}